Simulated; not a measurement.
{"formula": "Na3CePu3S8", "space_group": "R-3m", "property": "magnetic ground state among collinear orders", "method": {"name": "r²SCAN+rVV10", "program": "dft", "known_error": "On compounds of Ce, Yb and the actinides in our tests, it told rightly whether a magnet has a net moment or is an antiferromagnet in 29 of 41, and gave moments to 30 of 43 that have no magnetic order."}, "notes": ["The moments are spins alone, and a site's is that within a sphere whose radius is about 0.4 of its atom's shortest bond.", "A label such as S1 counts that element's sites, in the structure's order.", "r²SCAN leaves the 4f electron of trivalent Ce at the Fermi level, which can make an insulator a metal. A partly filled 4f shell has several states in r²SCAN, and a calculation can end in one that is up to 0.1 eV per atom above the lowest.", "A partly filled 5f shell has several states in r²SCAN, and a calculation can end in one that is up to 0.1 eV per atom above the lowest, with another gap and another ranking of the magnetic orders.", "The moments on plutonium are the spins alone, without the orbital moment, which opposes the spin and is usually as large or larger. The real moments on plutonium, and their order, may be quite different, or they may vanish. With five 5f electrons plutonium's real moment is about 1 μB at most, and with six it is zero, so a larger spin here doesn't mean a larger real moment.", "r²SCAN puts the filled 5f levels of plutonium too high and the empty ones too low, so the real gap may be much wider than r²SCAN's.", "The moment on Ce is the spin alone, without the orbital moment, which opposes the spin and is usually larger."], "caution": "Some of these results are doubtful; see the notes after them.", "values": {"magnetic_order": "ferromagnetic", "kind_of_order_is_decided_in_this_method": false, "net_moment_μB_per_formula_unit": 15.0, "magnetisation_T": 0.47, "site_moments_μB": {"Ce": 0.3, "Pu": 4.69, "S1": -0.07, "S2": -0.06}, "list_of_orders": [{"order": "parallel spins", "energy_meV_per_magnetic_atom": 0}, {"order": "spins opposed in none of the Pu–Pu pairs at 4.07 Å, all at 6.89 Å and none at 7.06 Å", "energy_meV_per_magnetic_atom": 0.3}, {"order": "spins opposed in 1/3 of the Pu–Pu pairs at 4.07 Å, 1/3 at 6.89 Å and 2/3 at 7.06 Å (0.1 μB on Ce)", "energy_meV_per_magnetic_atom": 16.1}, {"order": "spins opposed in 2/3 of the Pu–Pu pairs at 4.07 Å, 1/3 at 6.89 Å and 2/3 at 7.06 Å (0.1 μB on Ce)", "energy_meV_per_magnetic_atom": 24}]}, "structure": {"cell": {"a": 8.148, "c": 19.433}, "sites": [["Na", "9d", 0.5, 0, 0.5], ["Ce", "3a", 0, 0, 0], ["Pu", "9e", 0.5, 0, 0], ["S", "6c", 0, 0, 0.2559], ["S", "18h", 0.1696, 0.8304, 0.5911]], "relaxed_in": "r²SCAN+rVV10", "starting_structure": "a calculated one from the Alexandria database"}, "ground_state": {"method": "r²SCAN+rVV10", "program": "dft", "energy_above_hull_meV_per_atom": 34}, "notes_on_the_results": {"notes": ["By their coarse meshes of k-points, the list's energies can be several meV off.", "The magnetic order is undecided, since the lowest states are too close to rank with confidence. One of them has opposed spins and no net moment, and the values are for another.", "This is the lowest state found from eight collinear starts. The list's distances and energies, per Pu, are from rougher runs with fewer k-points, on the structure relaxed from parallel spins. With the full k-points, and relaxed only where that promised a gain, the best other state lies 0.3 meV per Pu higher. The list leaves out further states, from +24 up.", "Its bands and formation energy have no values with spin–orbit coupling, since the further runs for that didn't find the crystal's gap again, even without the coupling.", "The sizes of their spin moments in μB with the coupling, and in brackets without it, are: Ce 0.43 (0.33), Pu 4.48 (4.69), net 14.54 (15.00) per formula unit."]}}